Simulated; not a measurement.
{"subject": "Diffusion of one Mo adatom on Ru(0001) with Si in a quarter of its top layer", "series": ["Adatoms on Ru(0001) with Si in a quarter of its top layer, in which the adatom changes", "Mo adatoms on Ru(0001), with a solute in a quarter of its top layer, in which the solute changes"], "substrate": "The cell has Ru₆₀Si₄ and one adatom, in 10.76 × 10.76 Å at 60°, and is 21.9 Å high. It was cut from the hcp crystal (a = 2.691 Å in PBEsol, and r²SCAN+rVV10's c/a of 1.577), with close-packed rows along x, and its lowest 32 atoms are held. The added element's arrangement is a chosen model, p(2×2), and wasn't compared with others, such as mixed, clustered or misfitted ones. The clean slab was relaxed in each semilocal method, also from one random shake, which found nothing lower by over 0.02 eV. No other reconstruction was tried, whatever the real face does.", "method": {"PBEsol": "Plane-wave PAW in the DFT code, with a cutoff of 420 eV (the middle of a smooth one), 3 × 3 k-points centred on Γ, Gaussian smearing of 0.15 eV extrapolated to zero, and a dipole correction. Sites and saddles were run without spin, unless a test of each found a lower magnetic state. Each site and saddle is converged to 0.03 eV/Å on DFT's own forces, and each saddle's DFT curvature along its path is negative or nearly zero, unless a doubt says otherwise. Forces had an SCF tolerance of 1e-6 eV an atom, which is looser than the default. Each energy had the default, and the program's search for lower electronic states. In a magnetic slab that search keeps the order of the slab's moments.", "r²SCAN+rVV10": "Converged in the same way at its own lattice constant (+0.2%), with a cutoff of 450 eV. Its points began at PBEsol's, and it had no search of its own for other sites or paths.", "RPBE": "Converged in the same way at its own lattice constant (+1.6%), with a cutoff of 420 eV. Its points began at PBEsol's, and it had no search of its own for other sites or paths.", "search": "The learned potential PET-MAD-S v1.6.0 and then PET-OMAD-S v1.0.0, corrected to this case's 34 PBEsol points, proposed the structures. From 9 unlike places it found 4 sites and traced 6 paths between sites, and 6 exchanges with one surface atom, of which DFT followed the lowest if it came within about 0.6 eV of the hops. Every energy here is DFT's, but which sites a saddle joins, and the stability of each point in other directions, rest on that corrected potential. An exchange that DFT didn't follow can still end far below the adatom's lowest site.", "left_out": "The energies have no zero-point or thermal part, and no spin–orbit coupling. The cell is neutral, and the surface has no defects but those named."}, "known_errors": ["No measurement on a strained, capped, alloyed or partly covered metal was compared. Against 87 measured barriers on flat faces, mostly of metals, r²SCAN+rVV10's median error is 26% (0.08 eV), more often too high than too low, which misses our mark of 20%. Between cases that share an adatom or a substrate and differ by over 0.1 eV, it has the right order in 169 of 186 pairs, with a mean error of 47% of the mean difference. The measurements have errors too, and those of different laboratories sometimes differ severalfold. On the 67 that all three have, the median errors are 25% in r²SCAN+rVV10, 26% in PBEsol and 19% in RPBE.", "Against 26 measured adsorption energies of metal atoms, nearly all on metals, r²SCAN+rVV10's median error is 26% (0.53 eV; always guessing the measured median gives 15%), and it binds too strongly in 21. That misses our mark of 10%.", "A harder search from other starts, begun on another potential, was made for 24 random cases of this sort. It changed none of 31 barriers by over 0.03 eV, and 2 more had a value in only one of the searches. Rearranged structures are only met by chance, and it met one over 0.1 eV below the usual search's lowest in 1 of those cases. In one its lowest site was 1.6 eV (20%) higher.", "In 15 random cases on flat metals, two more layers with a finer k-mesh and more vacuum changed barriers by a mean of 0.01 eV (2% of their mean size) and at most 0.03 eV, and adsorption energies by a mean of 0.04 eV (1% or less of their mean size) and at most 0.14 eV. In 1 case the larger cell gave no barrier. In one more the two cells' lowest sites were unlike structures, 2.8 eV apart.", "In 11 random cases on flat metals, a wider cell changed barriers by a mean of 0.01 eV (3% of their mean size) and at most 0.07 eV, and adsorption energies by a mean of 0.04 eV (1% of their mean size) and at most 0.11 eV. In one more the two cells' lowest sites were unlike structures, 1.1 eV apart."], "meanings": "An adsorption energy is from the clean slab and the free atom, and is negative where the atom binds. A barrier for hopping is the highest saddle on the lowest route that was found from the adatom's lowest site to a copy of it, less that site's energy. A structure counts as rearranged, and not as a site, if an atom of the slab has left its place, or if the adatom lies over 2 Å below where it would touch the slab from above (by covalent radii).", "doubts": ["Some of these results are doubtful; see the notes after them."], "energies_eV": {"barrier for hopping, in the easiest direction": {"PBEsol": 0.594, "r²SCAN+rVV10": 0.579, "RPBE": 0.573}, "adsorption energy": {"PBEsol": -5.781, "r²SCAN+rVV10": -4.553, "RPBE": -4.547}}, "agreement_between_methods": ["The barrier for hopping spans 0.021 eV among these 3 methods, or 4% of their mean size.", "The adsorption energy spans 1.234 eV among these 3 methods, or 25% of their mean size.", "They agree on the sign of each energy that more than one of them gives."], "rates_per_second": {"about": "At 25, 100, 250 and 400 °C, for crossing one copy of that saddle from the site that its barrier counts from, by transition-state theory with no tunnelling or recrossing. Every method takes PBEsol's prefactors, which treat the adatom alone, on a held slab, as a quantum harmonic oscillator. The prefactors haven't been checked against measurements, and an error of 0.1 eV in a barrier changes a rate 49-fold at 25 °C and 5.6-fold at 400 °C.", "hopping, in the easiest direction": {"prefactor": "3.9e12, 3.9e12, 3.8e12, 3.8e12 (from vibrations of 4.1, 4.6 and 7.0 THz at the site, and 4.8 and 7.1 THz across the saddle)", "PBEsol": "3.5e2, 3.7e4, 7.3e6, 1.4e8", "r²SCAN+rVV10": "6.3e2, 5.8e4, 1.0e7, 1.8e8", "RPBE": "8.0e2, 7.0e4, 1.2e7, 2.0e8", "fastest_over_slowest": "2.3, 1.9, 1.6, 1.4"}}, "routes_in_PBEsol": {"barrier for hopping, in the easiest direction": "Routes of this height span the whole plane. On the corrected potential one of them has 4 moves, of 1.5, 1.4, 1.7 and 1.7 Å, and advances by (2.7, 4.7) Å."}, "sites_and_saddles_in_PBEsol": {"lowest site": {"place": "an hcp hollow (above an atom of the second layer)", "nearest_neighbours_A": "2 Ru at 2.27", "height_over_the_clean_slab's_outermost_atom_A": 1.49, "most_displaced_atom_of_the_slab": "Si, by 0.44 Å", "adatom's_Bader_charge_e": 0.35, "adatom's_Hirshfeld_moment_muB": 0.0, "change_in_the_work_function_eV": -0.54, "atoms_around_the_adatom_A": "Mo 0.00 0.00 0.00; Ru -0.14 1.75 -1.44; Ru -1.59 -0.76 -1.44; Si 1.65 -0.95 -1.51; Ru 2.64 1.61 -1.48; Ru -0.07 -3.09 -1.48; Ru -0.09 0.05 -3.55; Ru -2.81 1.62 -1.50"}, "saddle of the hop": {"energy_over_the_lowest_site_eV": 0.594, "place": "0.2 Å from a bridge", "nearest_neighbours_A": "2 Ru at 2.25, 1 Ru at 2.68", "height_over_the_clean_slab's_outermost_atom_A": 1.66, "most_displaced_atom_of_the_slab": "Ru, by 0.41 Å", "adatom's_Bader_charge_e": 0.46, "adatom's_Hirshfeld_moment_muB": 0.0, "change_in_the_work_function_eV": -0.58, "adatom's_rough_share_of_the_motion_along_the_path": 0.81, "atoms_around_the_adatom_A": "Mo 0.00 0.00 0.00; Ru -0.86 -1.30 -1.62; Ru 0.96 1.27 -1.59; Ru -1.75 1.29 -1.57; Si 2.21 -1.14 -1.63; Ru 0.84 -0.37 -3.73; Ru 0.91 -3.39 -1.67; Si -3.37 -1.17 -1.64; Si -0.57 3.55 -1.66; Ru 3.63 1.24 -1.69"}}, "clean_surface": {"work_function_eV": {"PBEsol": 4.9, "r²SCAN+rVV10": 4.89, "RPBE": 4.62}, "top_layer's_d_band_centre_from_the_Fermi_level_eV": {"PBEsol": {"Ru": -1.42}}, "largest_Hirshfeld_moment_of_an_atom_muB": {"PBEsol": 0.0, "r²SCAN+rVV10": 0.56, "RPBE": 0.0}}, "free_atom": {"moment_muB": {"PBEsol": 6.0, "r²SCAN+rVV10": 6.0, "RPBE": 6.0}}, "notes_on_the_results": {"doubts": ["The clean slab is magnetic in r²SCAN+rVV10 (up to 0.56 μB on an atom), but not in PBEsol and RPBE. That magnetism may be an error of the functional, which its values then carry."]}, "run_times": ["r²SCAN+rVV10 relaxation of a bulk metal in the DFT code (2 atoms): 12 s on 8 vCPUs (AMD EPYC).", "r²SCAN+rVV10 relaxation of a clean slab (64 atoms): 880 s on 16 vCPUs (AMD EPYC).", "PBEsol relaxation of a bulk metal in the DFT code (2 atoms): 8 s on 8 vCPUs (AMD EPYC).", "PBEsol relaxation of a clean slab, 2 runs (64 atoms): 75 to 176 s each on 16 vCPUs (AMD EPYC).", "search for sites and paths on the learned potential PET-MAD-S v1.6.0 (65 atoms): 698 s on 8 vCPUs (AMD EPYC).", "PBEsol single points that steer the search in the DFT code, 7 runs (65 atoms): 103 to 331 s each on 16 vCPUs (AMD EPYC, Intel Xeon).", "search for sites and paths on the learned potential PET-OMAD-S v1.0.0, corrected to the DFT points so far, 4 runs (65 atoms): 240 to 413 s each on 8 vCPUs (AMD EPYC, Intel Xeon).", "PBEsol points that settle a minimum, and its search for lower states, in the DFT code, 2 runs (65 atoms): 344 to 363 s each on 16 vCPUs (Intel Xeon).", "PBEsol points that settle a saddle, and its search for lower states, in the DFT code, 3 runs (65 atoms): 178 to 619 s each on 16 vCPUs (AMD EPYC, Intel Xeon).", "PBEsol single point of a clean slab, with the search for lower states, in the DFT code (64 atoms): 198 s on 16 vCPUs (AMD EPYC).", "PBEsol states of a free atom in the DFT code (1 atoms): 10 s on 8 vCPUs (AMD EPYC).", "PBEsol single points for the adatom's vibrations in the DFT code, 2 runs (65 atoms): 132 to 252 s each on 16 vCPUs (AMD EPYC, Intel Xeon).", "r²SCAN+rVV10 single point of a clean slab, with the search for lower states, in the DFT code (64 atoms): 268 s on 16 vCPUs (AMD EPYC).", "r²SCAN+rVV10 states of a free atom in the DFT code (1 atoms): 25 s on 8 vCPUs (AMD EPYC).", "r²SCAN+rVV10 points that settle a minimum, and its search for lower states, in the DFT code (65 atoms): 686 s on 16 vCPUs (AMD EPYC).", "r²SCAN+rVV10 points that settle a saddle, and its search for lower states, in the DFT code (65 atoms): 1,780 s on 16 vCPUs (Intel Xeon).", "RPBE relaxation of a bulk metal in the DFT code (2 atoms): 8 s on 8 vCPUs (AMD EPYC).", "RPBE relaxation of a clean slab, 2 runs (64 atoms): 92 to 274 s each on 16 vCPUs (AMD EPYC).", "RPBE single point of a clean slab, with the search for lower states, in the DFT code (64 atoms): 219 s on 16 vCPUs (AMD EPYC).", "RPBE states of a free atom in the DFT code (1 atoms): 9 s on 8 vCPUs (AMD EPYC).", "RPBE points that settle a minimum, and its search for lower states, in the DFT code (65 atoms): 524 s on 16 vCPUs (Intel Xeon).", "RPBE points that settle a saddle, and its search for lower states, in the DFT code (65 atoms): 372 s on 16 vCPUs (Intel Xeon)."]}